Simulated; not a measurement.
{"formula": "MgCd2ZnSe4", "space_group": "I-4", "property": "relaxed structure and formation energy", "method": {"name": "r²SCAN+rVV10", "program": "dft", "known_error": "On compounds with a large volume per atom in our tests, it missed measured formation enthalpies by 0.06 eV per atom and volumes by 1.7% on average. Its competing phases and elements may have used one too. Put on one zero, their energies agreed within 0.13 meV per atom in nine of ten, but about one magnetic run in fifty ended in another state."}, "notes": ["A learned potential took the relaxation's first steps, and DFT finished it. No distortion of lower symmetry was looked for, except any that an order of spins or orbitals brings, so the crystal may be unstable against one.", "The hull is built from a list of measured and predicted phases of these elements, in the same method. Most of those were relaxed by a learned potential and then loosely by DFT, which in a few left the potential's cell as it was.", "A label such as Cd1 counts that element's sites, in the structure's order.", "Our list of phases has no other structure of this formula, so none was compared.", "The gap in r²SCAN+rVV10 is typically 20 to 30% too narrow, by our tests."], "structure": {"cell": {"a": 5.946, "c": 11.843}, "sites": [["Mg", "2a", 0, 0, 0], ["Cd", "2b", 0, 0, 0.5], ["Cd", "2c", 0, 0.5, 0.25], ["Zn", "2d", 0, 0.5, 0.75], ["Se", "8g", 0.2299, 0.2579, 0.8716]], "relaxed_in": "r²SCAN+rVV10", "before_relaxation": {"source": "a calculated one from the Open Quantum Materials Database", "space_group": "I-4", "cell": {"a": 6.027, "c": 11.981}, "sites": [["Mg", "2a", 0, 0, 0], ["Cd", "2b", 0, 0, 0.5], ["Cd", "2c", 0, 0.5, 0.25], ["Zn", "2d", 0, 0.5, 0.75], ["Se", "8g", 0.2296, 0.2569, 0.872]]}}, "values": {"formation_energy_eV_per_atom": -0.926, "energy_above_hull_meV_per_atom": 12, "cohesive_energy_eV_per_atom": 3.05, "band_gap_eV": 1.72, "gap_is_direct": true, "least_direct_gap_eV": 1.72, "density_g_per_cm3": 5.0, "volume_Å3_per_atom": 26.17, "magnetic_order": "none", "dimensions_of_bonding": 3, "is_polar": false, "nearest_neighbours_Å": {"Zn–Se": 2.45, "Mg–Se": 2.56, "Cd–Se": 2.64}, "neighbours": {"Mg": "4 Se at 2.56 Å [MgSe₄ tetrahedron]", "Cd1": "4 Se at 2.64 Å [CdSe₄ tetrahedron]", "Cd2": "4 Se at 2.65 Å [CdSe₄ tetrahedron, angles 107 to 114°]", "Zn": "4 Se at 2.45 Å [ZnSe₄ tetrahedron]", "Se": "1 Zn at 2.45 Å, 1 Mg at 2.56 Å and 2 Cd at 2.64 and 2.65 Å"}, "lowest_mixture_of_other_formulas": [{"formula": "CdSe", "space_group": "P6_3mc", "share_of_atoms": 0.5, "formation_energy_eV_per_atom": -0.726, "structure_is_from": "the Materials Project"}, {"formula": "MgSe", "space_group": "Fm-3m", "share_of_atoms": 0.25, "formation_energy_eV_per_atom": -1.473, "structure_is_from": "the Materials Project"}, {"formula": "ZnSe", "space_group": "F-43m", "share_of_atoms": 0.25, "formation_energy_eV_per_atom": -0.828, "structure_is_from": "the Materials Project"}], "energy_above_that_mixture_meV_per_atom": 12}, "notes_on_the_results": {"notes": ["Through its 4 Se, Mg shares corners with 8 Cd and 4 Zn. Through its 4 Se, each Cd shares corners with 4 Mg, 4 Cd (Cd–Se–Cd 105°) and 4 Zn. Through its 4 Se, Zn shares corners with 4 Mg and 8 Cd.", "The formation energy is relative to hcp Mg, hcp Cd, hcp Zn and trigonal Se.", "No moments survive from a start with parallel spins.", "The band gap is direct, at Γ."]}, "run_times": {"relaxation_and_ground_state": ["The learned potential PET-MAD, first guess at the structure, which DFT may not use (8 atoms): 10 s on 4 vCPUs (Intel Xeon).", "r²SCAN+rVV10 single point (8 atoms, 4×4×4 k-mesh, spin-polarised): 24 s on 16 vCPUs (Intel Xeon).", "r²SCAN+rVV10 single point (8 atoms, 200 k-points): 3 s on one H100 GPU.", "r²SCAN+rVV10 relaxation (8 atoms, 4×4×4 k-mesh, 4 steps): 9 s on 4 vCPUs (AMD EPYC 9R45).", "r²SCAN+rVV10 single point with band energies (8 atoms, 4×4×4 k-mesh, bands at 62 k-points): 3 s on one H100 GPU.", "r²SCAN+rVV10 single point with band energies (8 atoms, 4×4×4 k-mesh, bands at 3 k-points): 11 s on 4 vCPUs (Intel Xeon Platinum 8488C).", "Together these used 8.4 vCPU-minutes and 6 s of an H100."]}}